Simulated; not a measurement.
{"formula": "Na3Cd3ReO8", "space_group": "R-3m", "property": "relaxed structure and formation energy", "method": {"name": "r²SCAN", "program": "dft", "known_error": "On oxides and halides in our tests, it missed measured formation enthalpies by 0.07 eV per atom and volumes by 1% on average. Its competing phases and elements may have used any of our builds. Put on one zero, their energies agreed within 0.13 meV per atom in nine of ten, but about one magnetic run in fifty ended in another state."}, "notes": ["A learned potential took the relaxation's first steps, and DFT finished it. No distortion of lower symmetry was looked for, except any that an order of spins or orbitals brings, so the crystal may be unstable against one.", "The values with spin–orbit coupling rest on a further run, with no atom moved. All the others leave it out.", "The hull is built from a list of measured and predicted phases of these elements, in the same method. Most of those were relaxed by a learned potential and then loosely by DFT, which in a few left the potential's cell as it was.", "In our tests the cohesive energies of 22 transition metals missed by 0.4 eV per atom on average, and a compound carries its elements' errors in proportion.", "A label such as O1 counts that element's sites, in the structure's order.", "The formation energy is relative to bcc Na, hcp Cd, hcp Re and O₂ molecules.", "Our list of phases has no other structure of this formula, so none was compared.", "The gap of an oxide of Zn, Cd, In or tetravalent Sn in r²SCAN is often half the real one."], "structure": {"cell": {"a": 6.673, "c": 16.005}, "sites": [["Na", "9d", 0.5, 0, 0.5], ["Cd", "9e", 0.5, 0, 0], ["Re", "3a", 0, 0, 0], ["O", "6c", 0, 0, 0.267], ["O", "18h", 0.1333, 0.8667, 0.0682]], "relaxed_in": "r²SCAN", "before_relaxation": {"source": "a calculated one from the Alexandria database", "space_group": "R-3m", "cell": {"a": 6.778, "c": 16.311}, "sites": [["Na", "9d", 0.5, 0, 0.5], ["Cd", "9e", 0.5, 0, 0], ["Re", "3a", 0, 0, 0], ["O", "6c", 0, 0, 0.2678], ["O", "18h", 0.1331, 0.8669, 0.0681]]}}, "values": {"formation_energy_eV_per_atom": -1.606, "energy_above_hull_meV_per_atom": 63, "cohesive_energy_eV_per_atom": 4.05, "band_gap_eV": 2.01, "gap_is_direct": false, "least_direct_gap_eV": 2.08, "density_g_per_cm3": 5.81, "volume_Å3_per_atom": 13.72, "magnetic_order": "none", "formation_energy_with_spin_orbit_eV_per_atom": -1.6, "band_gap_with_spin_orbit_eV": 1.96, "least_direct_gap_with_spin_orbit_eV": 2.02, "dimensions_of_bonding": 3, "is_polar": false, "nearest_neighbours_Å": {"Re–O": 1.89, "Cd–O": 2.2, "Na–O": 2.37}, "neighbours": {"Na": "6 O (4 at 2.37 and 2 at 2.51 Å) [NaO₆ octahedron, angles 69 to 111°]", "Cd": "6 O (2 at 2.20 and 4 at 2.41 Å) [CdO₆ octahedron, angles 67 to 113°]", "Re": "6 O at 1.89 Å [ReO₆ octahedron]", "O1": "3 Cd at 2.20 Å and 3 Na at 2.51 Å", "O2": "1 Re at 1.89 Å, 2 Na at 2.37 Å and 2 Cd at 2.41 Å"}, "shortest_distances_of_other_pairs_Å": {"Na–Cd": 3.29, "Na–Re": 3.29, "Na–Na": 3.34, "Cd–Cd": 3.34, "Cd–Re": 3.34}, "lowest_mixture_of_other_formulas": [{"formula": "Na3ReO5", "space_group": "P3_121", "share_of_atoms": 0.6, "formation_energy_eV_per_atom": -1.944, "structure_is_from": "the Materials Project"}, {"formula": "CdO", "space_group": "Fm-3m", "share_of_atoms": 0.4, "formation_energy_eV_per_atom": -1.257, "structure_is_from": "the Materials Project"}], "energy_above_that_mixture_meV_per_atom": 63}, "notes_on_the_results": {"notes": ["Through its 6 O, Na shares edges with 4 Na, 4 Cd and 2 Re, and corners with 6 Cd. Through its 6 O, Cd shares edges with 4 Na, 4 Cd and 2 Re, and corners with 6 Na. Through its 6 O, Re shares edges with 6 Na and 6 Cd.", "No moments survive from a start with parallel spins.", "The band gap is indirect, from the zone-boundary point k = (0.5, 0, 0.5) to the zone-boundary point k = (0, 0, 1.5). The least direct gap lies at the zone-boundary point k = (0, 0.5, 1). Here k is in the reciprocal axes of the conventional cell."]}, "run_times": {"relaxation_and_ground_state": ["The learned potential PET-MAD, first guess at the structure, which DFT may not use (15 atoms): 10 s on 4 vCPUs (Intel Xeon).", "r²SCAN single point, 3 runs (15 atoms): from 6 s (3×3×3 k-mesh) to 17 s (6×6×6 k-mesh) on 4 vCPUs (Intel Xeon), summing to 38 s.", "r²SCAN relaxation (15 atoms, 50 k-points, 6 steps): 17 s on 4 vCPUs (Intel Xeon).", "r²SCAN single point with band energies, 3 runs (15 atoms, 50 k-points): from 14 s (bands at 26 k-points) to 24 s (bands at 43 k-points) on 4 vCPUs (Intel Xeon), summing to 53 s.", "r²SCAN+SOC single point with band energies (15 atoms, 3×3×3 k-mesh, bands at 9 k-points): 10 s on 16 vCPUs (Intel Xeon).", "Together these used 11 vCPU-minutes."]}}